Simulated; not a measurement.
{"formula": "Cs2KI3", "space_group": "P-3m1", "property": "orbital make-up of the electronic states", "method": {"name": "r²SCAN+rVV10, with Löwdin's projections of the states", "program": "our DFT code", "known_error": "In our tests on 61 crystals, our DFT code and VASP agreed within 0.05 eV on a centre and 1 point on a share nine times in ten, but another choice of orbitals often changes a share by 10 to 60% of itself, and typically moves a centre by 0.1 eV, or by 0.3 for an early metal's d and 0.7 for a metal's p."}, "notes": ["Our DFT code projects the states on free atoms' orbitals, made orthogonal by Löwdin's method, and our own script averages over energy, so counts and shares are approximate.", "A shell's centre is the mean energy of the middle 80% of its filled states, over all its element's atoms, and its marks are the means around their 10% and 90% points. Its count includes its share of the bonds, so a formally empty shell has one too.", "Energies are from the valence-band top, and states are counted down to −17 eV. A shell may have gaps between its marks, so its centre is a mean and needn't be a level. Weight in a distant band can pull a mark far out, and the centre too.", "The shares of the highest filled and the lowest empty state are means over any states that are degenerate with them. Those within 0.3 eV can differ, since a flatter band nearby can outweigh that state.", "The empty d shell of Cs isn't projected on, so the other atoms' shares take in part of that weight.", "These states are calculated without spin–orbit coupling, which would split Cs 5p and I 5p.", "The remaining notes are on the crystal's structure and ground state.", "The gap of a halide in r²SCAN+rVV10 is typically 25 to 35% too narrow, by our tests.", "With spin–orbit coupling a gap in r²SCAN+rVV10 is usually too narrow, so it needn't be nearer the real one than the gap without."], "caution": "Some of these results are doubtful; see the notes after them.", "values": {"filled_shells": {"Cs 5p": {"electrons_per_atom": 6.0, "centre_eV": -6.9, "lower_mark_eV": -7.0, "upper_mark_eV": -6.8}, "K 3p": {"electrons_per_atom": 6.0, "centre_eV": -12.26, "lower_mark_eV": -12.3, "upper_mark_eV": -12.2}, "I 5p": {"electrons_per_atom": 5.8, "centre_eV": -0.43, "lower_mark_eV": -0.8, "upper_mark_eV": -0.2}}, "shares_within_0.3_eV_of_the_valence_band_top_percent": {"I 5p": 98, "the rest": 2}, "shares_within_0.3_eV_of_the_conduction_band_bottom_percent": {"I 5p": 2, "the rest": 98}, "shares_of_the_highest_filled_state_percent": {"I 5p": 98, "the rest": 2}, "shares_of_the_lowest_empty_state_percent": {"the rest": 100}}, "structure": {"cell": {"a": 5.234, "c": 13.061}, "sites": [["Cs", "2d", "1/3", "2/3", 0.322], ["K", "1a", 0, 0, 0], ["I", "1b", 0, 0, 0.5], ["I", "2d", "1/3", "2/3", 0.8563]], "relaxed_in": "r²SCAN+rVV10", "starting_structure": "a calculated one from the Open Quantum Materials Database"}, "ground_state": {"method": "r²SCAN+rVV10", "program": "our DFT code", "energy_above_hull_meV_per_atom": 34, "magnetic_order": "none"}, "notes_on_the_results": {"notes": ["The highest energy at which Cs 5p holds most of the states is −6.72 eV, and the next band begins 5.65 eV above that. The highest energy at which K 3p holds most of the states is −12.22 eV, and the next band begins 1.50 eV above that.", "The rest of the states lies in shells that aren't named, such as most elements' outer s, or in no orbital, as between the atoms. At the conduction-band bottom it is so large that the named shells are a poor description. Most metals' empty p shells aren't projected on, so their neighbours' counts and shares take in part of that weight."]}, "run_times": {"this_property": ["Our DFT code, r²SCAN+rVV10 single point with density of states (6 atoms, 108 k-points, 720-point k-mesh for the density of states): 8 s on 16 vCPUs (AMD EPYC)."]}}